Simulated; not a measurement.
{"formula": "BaRhCuSb2", "space_group": "P4/nmm", "property": "plasma frequency and Fermi velocity", "method": {"name": "r²SCAN", "program": "The DFT code and BoltzTraP2 26.3.1", "known_error": "In our tests on 28 metals, its plasma frequencies missed the measured ones by 13% in the median and were mostly too high, most of all in the magnets Fe and FeSn, at 1.7 and 2.6 times the measured."}, "notes": ["BoltzTraP2 interpolated the bands from 594 irreducible k-points. The sums over the Fermi surface are at 300 K, without spin–orbit coupling. The plasma frequency is Drude's, unscreened. All electrons are taken to have one mean free path λ, which isn't calculated. Correlations that make electrons heavier are left out."], "structure": {"origin_choice": 2, "cell": {"a": 4.7, "c": 10.638}, "sites": [["Ba", "2c", 0.25, 0.25, 0.2414], ["Rh", "2c", 0.25, 0.25, 0.6151], ["Cu", "2a", 0.75, 0.25, 0], ["Sb", "2b", 0.75, 0.25, 0.5], ["Sb", "2c", 0.25, 0.25, 0.8689]], "relaxed_in": "r²SCAN", "starting_structure": "a calculated one from the Open Quantum Materials Database"}, "values": {"plasma_frequency_eV": 4.3, "rms_fermi_velocity_1e5_m_per_s": 6.06, "resistivity_times_mean_free_path_1e-16_ohm_m2": 17.1, "lowest_plasma_frequency_eV": 2.84, "highest_plasma_frequency_eV": 4.86, "resistivity_times_mean_free_path_along_best_axis_1e-16_ohm_m2": 13.6, "resistivity_times_mean_free_path_along_worst_axis_1e-16_ohm_m2": 34.7}, "ground_state": {"method": "r²SCAN", "program": "dft", "energy_above_hull_meV_per_atom": 24, "magnetic_order": "none"}, "notes_on_the_results": {"notes": ["The plasma frequency is 4.86 eV in the ab plane and 2.84 along c, with a root mean square of 4.30. On their own k-mesh, these sums have 0.45 states per eV and atom at the Fermi level.", "The resistivity times λ is 13.6 × 10⁻¹⁶ Ω m² in the ab plane and 34.7 along c, with a harmonic mean of 17.1."]}, "run_times": {"this_property": ["r²SCAN single point with band energies (10 atoms, 196 k-points, bands at 40 k-points): 21 s on 4 vCPUs (AMD EPYC).", "r²SCAN single point with band energies, 6 runs (10 atoms, 196 k-points): from 9 s (bands at 105 k-points) to 27 s (bands at 320 k-points) on 16 vCPUs (AMD EPYC), summing to 1.9 min.", "BoltzTraP2, band interpolation and Boltzmann transport, 4 runs (10 atoms, 7 bands): from 7 s (40 irreducible k-points) to 12 s (594 irreducible k-points) on 4 vCPUs (AMD EPYC), summing to 34 s.", "Together these used 35 vCPU-minutes."]}}